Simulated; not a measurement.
{"formula": "NaIn(BF4)2", "space_group": "P-3", "property": "band gap", "method": {"name": "HSE06, without phonons or spin–orbit coupling, but for the values that name the coupling", "program": "dft"}, "notes": ["HSE06's band edges were sought on its k-mesh, at points where the ground state's bands lie at or near their edges, and where its own levels pointed to a narrower gap. So a place that symmetry doesn't fix is usually taken from those bands, and is only rough.", "Coordinates of k are in the reciprocal axes of the conventional cell."], "values": {"band_gap_eV": 5.95, "gap_type": "indirect", "valence_top_at": "near k = (0.65, −0.34, 0.22)", "conduction_bottom_at": "A", "least_direct_gap_eV": 6.11, "least_direct_gap_at": "M", "band_gap_with_spin_orbit_eV": 5.92}, "structure": {"cell": {"a": 5.09, "c": 7.946}, "sites": [["Na", "1a", 0, 0, 0], ["In", "1b", 0, 0, 0.5], ["B", "2d", "1/3", "2/3", 0.2403], ["F", "2d", "1/3", "2/3", 0.4178], ["F", "6g", 0.1064, 0.3829, 0.1833]], "relaxed_in": "r²SCAN", "starting_structure": "a calculated one from the Alexandria database"}, "ground_state": {"method": "r²SCAN", "program": "dft", "energy_above_hull_meV_per_atom": 8, "band_gap_eV": 5.26, "magnetic_order": "none"}, "notes_on_the_results": {"notes": ["The gap with spin–orbit coupling is HSE06's, less the 0.03 eV that the coupling takes from the gap in r²SCAN on this structure."], "on_the_method": {"known_error": "In our tests on ten ionic halides to which it gave 4 to 6 eV, HSE06 was 1.1 to 2.6 eV narrower than the measured band gap."}}, "run_times": {"this_property": ["HSE06 single point with band energies (12 atoms, 36 k-points, bands at 3 k-points): 15 s on 16 vCPUs (Intel Xeon).", "r²SCAN+SOC single point with band energies (12 atoms, 75 k-points, with a search for the band edges over many further k-points): 10 s on 16 vCPUs (Intel Xeon).", "Together these used 6.7 vCPU-minutes.", "Of these, the runs added for a study of the band edges with spin–orbit coupling (methods run: r²SCAN+SOC) used 2.7 vCPU-minutes.", "A calculation may also rest on runs that weren't added for it."]}}